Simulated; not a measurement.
{"series": "Ions by the loss of H from SnH₄₋ₙClₙ, in the gas", "what_changes": "the number of H ligands that Cl replaces, n", "about": "These values are gathered from the members' own records, and the series may have further members that aren't given here. A pair of members is compared in the methods that have both. The methods disagree on it if two put it in opposite orders, each by more than any stated margin, and it's otherwise too close to tell if one is within that margin. Signs are counted likewise. A percentage is null where the mean size is within the margin. Agreement between methods doesn't show that they're right.", "quantities": [{"quantity": "the threshold at 0 K of dissociative attachment, with the electron on what is lost, in eV", "methods_and_checks": ["A threshold is the least energy that an electron has to bring for the parts at rest, with no barrier or resonance calculated, and a negative one means that the step gives out energy. Single points in PySCF, in a triple-zeta basis with diffuse functions (quadruple zeta for CCSD(T)), on ωB97X-D3(BJ) structures, with a shared spin–orbit shift and, unless the value is vertical, zero-point energy. A member may never have been made. Each ion has the lowest form that any start reached. Other isomers weren't searched for, and may lie lower. Thresholds of attachment aren't checked against measurements."], "members": [{"member": "e⁻ + SnH3Cl → SnH2Cl + H⁻", "ωB97M-V": 2.38, "PBE0-D3(BJ)": 2.44, "r²SCAN-D4": 2.34, "B2GP-PLYP-D3(BJ)": 2.56, "CCSD(T)": 2.45}, {"member": "e⁻ + SnH2Cl2 → SnHCl2 + H⁻", "ωB97M-V": 2.27, "PBE0-D3(BJ)": 2.32, "r²SCAN-D4": 2.2, "B2GP-PLYP-D3(BJ)": 2.44, "CCSD(T)": 2.36}, {"member": "e⁻ + SnHCl3 → SnCl3 + H⁻", "ωB97M-V": 2.18, "PBE0-D3(BJ)": 2.21, "r²SCAN-D4": 2.1, "B2GP-PLYP-D3(BJ)": 2.33, "CCSD(T)": 2.27}], "agreement": {"margin": 0.05, "all methods": {"on_each_member's_sign": {"agree": 3, "disagree": 0}, "on_each_pair's_order": {"agree": 3, "disagree": 0}}, "PBE0-D3(BJ) against ωB97M-V": {"on_each_member's_sign": {"agree": 3, "disagree": 0}, "on_each_pair's_order": {"agree": 3, "disagree": 0}, "mean_difference": 0.0467, "mean_absolute_difference_as_percent_of_the_mean_size": 2.0, "mean_absolute_difference_in_changes_between_members_as_percent_of_their_mean_size": 15.0}, "r²SCAN-D4 against ωB97M-V": {"on_each_member's_sign": {"agree": 3, "disagree": 0}, "on_each_pair's_order": {"agree": 3, "disagree": 0}, "mean_difference": -0.0633, "mean_absolute_difference_as_percent_of_the_mean_size": 2.8, "mean_absolute_difference_in_changes_between_members_as_percent_of_their_mean_size": 20.0}, "B2GP-PLYP-D3(BJ) against ωB97M-V": {"on_each_member's_sign": {"agree": 3, "disagree": 0}, "on_each_pair's_order": {"agree": 3, "disagree": 0}, "mean_difference": 0.167, "mean_absolute_difference_as_percent_of_the_mean_size": 7.3, "mean_absolute_difference_in_changes_between_members_as_percent_of_their_mean_size": 15.0}, "CCSD(T) against ωB97M-V": {"on_each_member's_sign": {"agree": 3, "disagree": 0}, "on_each_pair's_order": {"agree": 3, "disagree": 0}, "mean_difference": 0.0833, "mean_absolute_difference_as_percent_of_the_mean_size": 3.7, "mean_absolute_difference_in_changes_between_members_as_percent_of_their_mean_size": 10.0}}}, {"quantity": "the threshold at 0 K of dissociative ionisation, in eV", "methods_and_checks": ["A threshold is the least energy that an electron has to bring for the parts at rest, with no barrier or resonance calculated, and a negative one means that the step gives out energy. Single points in PySCF, in a triple-zeta basis with diffuse functions (quadruple zeta for CCSD(T)), on ωB97X-D3(BJ) structures, with a shared spin–orbit shift and, unless the value is vertical, zero-point energy. A member may never have been made. Each ion has the lowest form that any start reached. Other isomers weren't searched for, and may lie lower. The check that follows covers only the members that are marked as within it. On 16 measured thresholds of dissociative ionisation (of halomethanes, three hydrides and three carbonyls), ωB97M-V is off by a mean of 0.25 eV (2.1%), which passes the limit of 3% that was set beforehand, as do its trends."], "members": [{"member": "e⁻ + SnH3Cl → SnH2Cl⁺ + H + 2 e⁻", "ωB97M-V": 10.96, "PBE0-D3(BJ)": 10.88, "r²SCAN-D4": 10.96, "B2GP-PLYP-D3(BJ)": 10.88, "CCSD(T)": 11.01}, {"member": "e⁻ + SnH2Cl2 → SnHCl2⁺ + H + 2 e⁻", "ωB97M-V": 11.25, "PBE0-D3(BJ)": 11.14, "r²SCAN-D4": 11.21, "B2GP-PLYP-D3(BJ)": 11.16, "CCSD(T)": 11.28}, {"member": "e⁻ + SnHCl3 → SnCl3⁺ + H + 2 e⁻", "ωB97M-V": 11.61, "PBE0-D3(BJ)": 11.49, "r²SCAN-D4": 11.56, "B2GP-PLYP-D3(BJ)": 11.52, "CCSD(T)": 11.64}], "agreement": {"margin": 0.05, "all methods": {"on_each_member's_sign": {"agree": 3, "disagree": 0}, "on_each_pair's_order": {"agree": 3, "disagree": 0}}, "PBE0-D3(BJ) against ωB97M-V": {"on_each_member's_sign": {"agree": 3, "disagree": 0}, "on_each_pair's_order": {"agree": 3, "disagree": 0}, "mean_difference": -0.103, "mean_absolute_difference_as_percent_of_the_mean_size": 0.9, "mean_absolute_difference_in_changes_between_members_as_percent_of_their_mean_size": 6.2}, "r²SCAN-D4 against ωB97M-V": {"on_each_member's_sign": {"agree": 3, "disagree": 0}, "on_each_pair's_order": {"agree": 3, "disagree": 0}, "mean_difference": -0.03, "mean_absolute_difference_as_percent_of_the_mean_size": 0.3, "mean_absolute_difference_in_changes_between_members_as_percent_of_their_mean_size": 7.7}, "B2GP-PLYP-D3(BJ) against ωB97M-V": {"on_each_member's_sign": {"agree": 3, "disagree": 0}, "on_each_pair's_order": {"agree": 3, "disagree": 0}, "mean_difference": -0.0867, "mean_absolute_difference_as_percent_of_the_mean_size": 0.8, "mean_absolute_difference_in_changes_between_members_as_percent_of_their_mean_size": 1.5}, "CCSD(T) against ωB97M-V": {"on_each_member's_sign": {"agree": 3, "disagree": 0}, "on_each_pair's_order": {"agree": 3, "disagree": 0}, "mean_difference": 0.0367, "mean_absolute_difference_as_percent_of_the_mean_size": 0.3, "mean_absolute_difference_in_changes_between_members_as_percent_of_their_mean_size": 3.1}}}, {"quantity": "the threshold at 0 K of dissociative attachment, with the electron on what remains, in eV", "methods_and_checks": ["A threshold is the least energy that an electron has to bring for the parts at rest, with no barrier or resonance calculated, and a negative one means that the step gives out energy. Single points in PySCF, in a triple-zeta basis with diffuse functions (quadruple zeta for CCSD(T)), on ωB97X-D3(BJ) structures, with a shared spin–orbit shift and, unless the value is vertical, zero-point energy. A member may never have been made. Each ion has the lowest form that any start reached. Other isomers weren't searched for, and may lie lower. Thresholds of attachment aren't checked against measurements."], "members": [{"member": "e⁻ + SnH3Cl → SnH2Cl⁻ + H", "ωB97M-V": 0.6, "PBE0-D3(BJ)": 0.54, "r²SCAN-D4": 0.54, "B2GP-PLYP-D3(BJ)": 0.54, "CCSD(T)": 0.59}, {"member": "e⁻ + SnH2Cl2 → SnHCl2⁻ + H", "ωB97M-V": -0.21, "PBE0-D3(BJ)": -0.26, "r²SCAN-D4": -0.26, "B2GP-PLYP-D3(BJ)": -0.32, "CCSD(T)": -0.21}, {"member": "e⁻ + SnHCl3 → SnCl3⁻ + H", "ωB97M-V": -1.15, "PBE0-D3(BJ)": -1.2, "r²SCAN-D4": -1.2, "B2GP-PLYP-D3(BJ)": -1.29, "CCSD(T)": -1.14}], "agreement": {"margin": 0.05, "all methods": {"on_each_member's_sign": {"agree": 3, "disagree": 0}, "on_each_pair's_order": {"agree": 3, "disagree": 0}}, "PBE0-D3(BJ) against ωB97M-V": {"on_each_member's_sign": {"agree": 3, "disagree": 0}, "on_each_pair's_order": {"agree": 3, "disagree": 0}, "mean_difference": -0.0533, "mean_absolute_difference_as_percent_of_the_mean_size": 8.2, "mean_absolute_difference_in_changes_between_members_as_percent_of_their_mean_size": 0.6}, "r²SCAN-D4 against ωB97M-V": {"on_each_member's_sign": {"agree": 3, "disagree": 0}, "on_each_pair's_order": {"agree": 3, "disagree": 0}, "mean_difference": -0.0533, "mean_absolute_difference_as_percent_of_the_mean_size": 8.2, "mean_absolute_difference_in_changes_between_members_as_percent_of_their_mean_size": 0.6}, "B2GP-PLYP-D3(BJ) against ωB97M-V": {"on_each_member's_sign": {"agree": 3, "disagree": 0}, "on_each_pair's_order": {"agree": 3, "disagree": 0}, "mean_difference": -0.103, "mean_absolute_difference_as_percent_of_the_mean_size": 15.8, "mean_absolute_difference_in_changes_between_members_as_percent_of_their_mean_size": 4.6}, "CCSD(T) against ωB97M-V": {"on_each_member's_sign": {"agree": 3, "disagree": 0}, "on_each_pair's_order": {"agree": 3, "disagree": 0}, "mean_difference": 0.0, "mean_absolute_difference_as_percent_of_the_mean_size": 1.0, "mean_absolute_difference_in_changes_between_members_as_percent_of_their_mean_size": 1.1}}}]}